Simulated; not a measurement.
{"formula": "Ca2SnBi4", "space_group": "I4/mmm", "property": "electric field gradients and quadrupole couplings", "method": {"name": "r²SCAN+rVV10", "program": "dft", "known_error": "In our tests on 74 crystals, 83 quadrupole couplings of various elements lay typically 10% from the measured ones, and within 25% four times in five, though small ones can be far off."}, "notes": ["The gradients are for atoms at rest. Vzz is the tensor's principal value of largest size. A coupling is the size of eQVzz/h, for the isotope's tabulated quadrupole moment Q (Stone, IAEA, INDC(NDS)-0833, 2021, and for Bi arXiv:2503.19488). The gradients are calculated with harder PAW data than usual, which can change the gradients at elements other than Bi by about a tenth.", "Spin–orbit coupling is left out, which can move the gradients at and beside Sn and Bi. In our tests it moved some heavy elements' by next to nothing, and Bi's in Bi₂Se₃ by over half."], "caution": "Some of these results are doubtful; see the notes after them.", "values": {"sites": {"Ca": {"Vzz_1e21_V_per_m2": 0.84, "asymmetry": 0.66, "isotope": "43Ca", "quadrupole_coupling_size_MHz": 0.834, "highest_NQR_line_MHz": 0.17}, "Sn": {"Vzz_1e21_V_per_m2": 11.4, "asymmetry": 0.0}, "Bi": {"Vzz_1e21_V_per_m2": -62.3, "asymmetry": 0.98, "isotope": "209Bi", "quadrupole_coupling_size_MHz": 636, "highest_NQR_line_MHz": 97.2}}}, "structure": {"cell": {"a": 6.815, "c": 9.542}, "sites": [["Ca", "4c", 0, 0.5, 0], ["Sn", "2a", 0, 0, 0], ["Bi", "8f", 0.25, 0.25, 0.25]], "relaxed_in": "r²SCAN+rVV10", "starting_structure": "a calculated one from the Alexandria database"}, "ground_state": {"method": "r²SCAN+rVV10", "program": "dft", "energy_above_hull_meV_per_atom": 81, "magnetic_order": "none"}, "notes_on_the_results": {"notes": ["By Löwdin's projections, Bi's p orbital along the axis of Vzz holds 1.35 electrons, and the two across it 1.03 each on average. These counts move charge from anions to cations, so they compare only between sites with like neighbours, and to about 0.03 electron. In our tests such counts followed large changes of a gradient, but not always those of about 10%.", "At Ca and Sn, a coarser mesh of k-points may change the gradient by up to a quarter, or by 0.04 × 10²¹ V/m² where it is small.", "Where the asymmetry is near 1, Vzz's sign and axis say little."]}, "run_times": {"this_property": ["r²SCAN+rVV10 single point with electric field gradients, 2 runs (7 atoms, 800 eV cutoff): 25 s (10×10×10 k-mesh) and 47 s (12×12×12 k-mesh) on 16 vCPUs (AMD EPYC).", "r²SCAN+rVV10 single point (7 atoms, 384 k-points): 20 s on 4 vCPUs (AMD EPYC).", "Together these used 21 vCPU-minutes."]}}